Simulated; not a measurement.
{"formula": "Y6MoSb2", "space_group": "P-62m", "property": "Mössbauer parameters", "of": {"nucleus": "121Sb"}, "method": {"name": "r²SCAN+rVV10", "program": "dft", "known_error": "In our tests its isomer shifts missed 16 measured ones by 0.5 mm/s on average, and its quadrupole couplings missed 83 measured ones of various elements, three of them Sb's, by 10% in the median."}, "notes": ["The parameters are for atoms at rest. Velocities are for the γ ray of 37.13 keV. The coupling is eQVzz, for the ground level's tabulated quadrupole moment Q of −543 mb (Stone, IAEA, INDC(NDS)-0833, 2021).", "The hyperfine field rests on the calculated magnetic order, leaves out its orbital and dipolar parts, and isn't given as a value. At Sb in Pd₂MnSb it was 15% too large (Phys. Rev. C 13, OSTI 7362589).", "The isomer shift is against InSb, from the density at the nucleus by a straight line that is fitted to the measured shifts of 16 sites. In our tests that line put InSb itself at +0.47 mm/s, and not at zero. How well it ranks similar crystals hasn't been tested.", "Spin–orbit coupling is left out, which can move the gradients at and beside Sb. In our tests it moved some heavy elements' by next to nothing, and Bi's in Bi₂Se₃ by over half.", "The gradients are those of the magnetic state, whose order, uneven filling of the orbitals or slight distortion can give a site a gradient or an asymmetry that the structure's symmetry forbids."], "caution": "The crystal's structure or ground state is in some doubt; see the notes after the results.", "values": {"sites": {"Sb": {"isomer_shift_mm_per_s": 1.72, "quadrupole_coupling_mm_per_s": 0.22, "Vzz_1e21_V_per_m2": -0.5, "asymmetry": 0, "Vzz_axis": "along c", "contact_hyperfine_field_T": null}}}, "structure": {"cell": {"a": 8.149, "c": 4.346}, "sites": [["Y", "3f", 0.4019, 0, 0], ["Y", "3g", 0.7609, 0, 0.5], ["Mo", "1a", 0, 0, 0], ["Sb", "2d", "1/3", "2/3", 0.5]], "relaxed_in": "r²SCAN+rVV10", "starting_structure": "a guess, made by putting other elements into another crystal's structure, and relaxing or resizing it with learned potentials"}, "ground_state": {"method": "r²SCAN+rVV10", "program": "dft", "energy_above_hull_meV_per_atom": 41, "magnetic_order": "ferrimagnetic"}, "notes_on_the_results": {"notes": ["At Sb the calculation gives a contact hyperfine field of size 3.7 T.", "By Löwdin's projections, Sb's valence shell holds 1.51 s and 3.99 p electrons, of which the p orbital along the axis of Vzz holds 1.34 electrons, and the two across it 1.32 each on average. These counts move charge from anions to cations, so they compare only between sites with like neighbours, and to about 0.03 electron. In our tests an imbalance of under 0.2 electron followed the gradient poorly. In a few test crystals an s electron was worth about −19 mm/s of shift, and a p electron +1.", "The remaining notes are on the crystal's structure and ground state.", "DFT often gives a metal weak moments that the real one lacks, so this one's may not be real."]}, "run_times": {"this_property": ["r²SCAN+rVV10 single point with electric field gradients, 2 runs (9 atoms, spin-polarised): 81 s (960 k-points) and 2.4 min (1,900 k-points) on 16 vCPUs (AMD EPYC).", "r²SCAN+rVV10 single point (9 atoms, 432 k-points, spin-polarised): 58 s on 16 vCPUs (AMD EPYC).", "Together these used 75 vCPU-minutes."]}}